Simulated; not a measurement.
{"formula": "Y2MgNi2", "space_group": "P4/mbm", "property": "plasma frequency and Fermi velocity", "method": {"name": "r²SCAN", "program": "The DFT code and BoltzTraP2 26.3.1", "known_error": "In our tests on 28 metals, its plasma frequencies missed the measured ones by 13% in the median and were mostly too high, most of all in the magnets Fe and FeSn, at 1.7 and 2.6 times the measured."}, "notes": ["BoltzTraP2 interpolated the bands from 270 irreducible k-points. The sums over the Fermi surface are at 300 K, without spin–orbit coupling. The plasma frequency is Drude's, unscreened. All electrons are taken to have one mean free path λ, which isn't calculated. Correlations that make electrons heavier are left out."], "values": {"plasma_frequency_eV": 3.51, "rms_fermi_velocity_1e5_m_per_s": 3.72, "resistivity_times_mean_free_path_1e-16_ohm_m2": 15.9, "lowest_plasma_frequency_eV": 3.46, "highest_plasma_frequency_eV": 3.54, "resistivity_times_mean_free_path_along_best_axis_1e-16_ohm_m2": 14.4, "resistivity_times_mean_free_path_along_worst_axis_1e-16_ohm_m2": 16.8}, "structure": {"cell": {"a": 7.335, "c": 3.754}, "sites": [["Y", "4g", 0.1755, 0.6755, 0], ["Mg", "2b", 0, 0, 0.5], ["Ni", "4h", 0.3834, 0.8834, 0.5]], "relaxed_in": "r²SCAN", "starting_structure": "a calculated one from the Materials Project"}, "ground_state": {"method": "r²SCAN", "program": "dft", "energy_above_hull_meV_per_atom": 5, "magnetic_order": "none"}, "notes_on_the_results": {"notes": ["The plasma frequency is 3.54 eV in the ab plane and 3.46 along c, with a root mean square of 3.51. On their own k-mesh, these sums have 0.69 states per eV and atom at the Fermi level.", "The resistivity times λ is 16.8 × 10⁻¹⁶ Ω m² in the ab plane and 14.4 along c, with a harmonic mean of 15.9."]}, "run_times": {"this_property": ["r²SCAN single point with band energies (10 atoms, 216 k-points, bands at 48 k-points): 18 s on 4 vCPUs (AMD EPYC).", "r²SCAN single point with band energies, 4 runs (10 atoms, 216 k-points): from 11 s (bands at 270 k-points) to 20 s (bands at 320 k-points) on 16 vCPUs (AMD EPYC), summing to 63 s.", "BoltzTraP2, band interpolation and Boltzmann transport, 3 runs (10 atoms, 10 bands): from 3 s (48 irreducible k-points) to 6 s (270 irreducible k-points) on 4 vCPUs (Intel Xeon), summing to 13 s.", "Together these used 19 vCPU-minutes."]}}